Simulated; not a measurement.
{"formula": "Ba2AlH7", "space_group": "C2/c", "property": "lattice thermal conductivity", "of": {"temperature_K": 300}, "method": {"name": "the phonons' Boltzmann equation with three-phonon, four-phonon and isotope scattering, and wave-like tunnelling between branches, on forces from r²SCAN", "program": "The DFT code, phono3py 4.13 and FourPhonon 1.3, with our own scripts for the force constants", "known_error": "In our test of r²SCAN near 300 K on 44 crystals that are bonded in three dimensions, it lay typically 13% above single crystals' measured values and 50% above polycrystals', and one in ten was off by a factor of 2. None of those was a metal or a magnet, or held hydrogen."}, "notes": ["The conductivity is a mean over directions, for the perfect lattice as it is at 0 K, whether or not that survives to this temperature.", "The force constants were fitted to the forces in 70 randomly displaced supercells, with Born charges found by perturbation theory with r²SCAN.", "The strongest bonds set the cubic forces' share, which says little of a loosely held atom.", "The carriers' medians are weighted by the heat that each mode carries, and that of the free path needn't be the product of the other two. These medians follow whichever modes still carry the heat, so more scattering can raise them.", "Branches are counted from the lowest at each wavevector.", "The phonons' mesh has 150 wavevectors, and a listed mode's share of the heat is that of all its equivalent wavevectors together. The modes nearest Γ also stand for the longer waves that the mesh misses, so their shares, and those of the lowest frequencies, depend on the mesh.", "Tunnelling between branches is in the conductivity, and is left out of the shares of the heat and of the medians.", "Hydrogen's zero-point motion is large, and its effect on the force constants is left out. In our test, r²SCAN gave LiH 1.5 times its measured conductivity, and NaH 3 times a pressed pellet's.", "An element's sites are numbered in the order in which the structure lists them.", "Wavevectors q are in the reciprocal axes of the conventional cell.", "The remaining notes are on the crystal's structure and ground state.", "The gap in r²SCAN is typically 20 to 30% too narrow, by our tests."], "structure": {"cell": {"a": 14.207, "b": 10.218, "c": 8.542, "beta": 114.83}, "sites": [["Ba", "8f", 0.0935, 0.1646, 0.0181], ["Ba", "8f", 0.1435, 0.4247, 0.4779], ["Al", "8f", 0.1759, 0.1441, 0.7006], ["H", "8f", 0.0572, 0.3965, 0.1252], ["H", "8f", 0.082, 0.0437, 0.717], ["H", "8f", 0.1008, 0.1518, 0.478], ["H", "8f", 0.1019, 0.2791, 0.7213], ["H", "8f", 0.2347, 0.2534, 0.3261], ["H", "8f", 0.2414, 0.0049, 0.6845], ["H", "8f", 0.2512, 0.3558, 0.0787]], "relaxed_in": "r²SCAN", "starting_structure": "a measured one, of the deuterated compound, from the Crystallography Open Database"}, "values": {"conductivity_W_per_m_K": 4.2, "conductivity_by_axis_W_per_m_K": {"a": 4.9, "b": 3.3, "c": 4.2}, "principal_conductivities_W_per_m_K": [3.3, 4.2, 5.0], "isotopically_pure_conductivity_W_per_m_K": 4.2, "conductivity_in_100_nm_grains_W_per_m_K": 2.6, "conductivity_by_axis_within_one_100_nm_grain_W_per_m_K": {"a": 2.9, "b": 2.1, "c": 2.6}, "frequency_below_which_heat_is_carried_in_100_nm_grains_cm-1": {"50%": 49, "90%": 95}, "percent_of_heat_by_the_lowest_three_branches_in_100_nm_grains": 56, "lattice_thermal_diffusivity_mm2_per_s": 3.0, "isochoric_heat_capacity_MJ_per_m3_K": 1.41, "heat_carriers": {"median_free_path_nm": 56, "median_speed_km_per_s": 2.1, "median_lifetime_ps": 27, "percent_of_heat_capacity_that_carries_half_the_heat": 1.1}, "frequency_below_which_heat_is_carried_cm-1": {"50%": 43, "90%": 81}, "percent_of_heat_by_frequency_cm-1": {"0 to 30": 25, "30 to 40": 18, "40 to 50": 21, "50 to 60": 9, "60 to 70": 8, "70 to 80": 7, "80 to 90": 3, "90 to 100": 3, "over 100": 5}, "percent_of_heat_by_branch": {"1": 18, "2": 25, "3": 26, "4": 6, "5": 4, "6": 2, "7 to 120": 20}, "modes_that_carry_the_most_heat": [{"branch": 3, "at": "q = (1/3, 0, 0)", "equivalent_wavevectors": 2, "frequency_cm-1": 37, "speed_km_per_s": 4.0, "lifetime_ps": 44, "percent_of_heat": 3.6}, {"branch": 3, "at": "q = (1/3, 1/5, −1/5)", "equivalent_wavevectors": 4, "frequency_cm-1": 45, "speed_km_per_s": 3.6, "lifetime_ps": 29, "percent_of_heat": 3.0}, {"branch": 3, "at": "q = (1/3, 0, −1/5)", "equivalent_wavevectors": 2, "frequency_cm-1": 40, "speed_km_per_s": 4.0, "lifetime_ps": 37, "percent_of_heat": 2.9}, {"branch": 3, "at": "q = (1/3, 1/5, 0)", "equivalent_wavevectors": 4, "frequency_cm-1": 44, "speed_km_per_s": 3.8, "lifetime_ps": 26, "percent_of_heat": 2.9}, {"branch": 3, "at": "q = (0, 1/5, 0)", "equivalent_wavevectors": 2, "frequency_cm-1": 24, "speed_km_per_s": 3.6, "lifetime_ps": 61, "percent_of_heat": 2.9}, {"branch": 3, "at": "q = (0, 0, 1/5)", "equivalent_wavevectors": 2, "frequency_cm-1": 33, "speed_km_per_s": 3.8, "lifetime_ps": 39, "percent_of_heat": 2.8}, {"branch": 3, "at": "q = (0, 1/5, 1/5)", "equivalent_wavevectors": 4, "frequency_cm-1": 42, "speed_km_per_s": 3.6, "lifetime_ps": 27, "percent_of_heat": 2.7}, {"branch": 2, "at": "q = (0, 0, 1/5)", "equivalent_wavevectors": 2, "frequency_cm-1": 21, "speed_km_per_s": 2.7, "lifetime_ps": 55, "percent_of_heat": 2.0}], "heat_capacity_weighted_anharmonic_linewidth_percent_of_frequency": 2.1, "cubic_forces_at_classical_thermal_displacements_percent_of_harmonic": 21, "four_phonon_percent_of_heat_carrying_phonons_scattering": 8, "tunnelling_percent_of_conductivity": 5}, "ground_state": {"method": "r²SCAN", "program": "dft", "energy_above_hull_meV_per_atom": 0, "magnetic_order": "none"}, "notes_on_the_results": {"notes": ["The direction of the lowest principal value lies along b.", "The conductivity would be 10% higher without four-phonon scattering, and 1% lower in the relaxation-time approximation.", "Our own correction for the longest sound waves, which phono3py's mesh samples poorly, gives 17% of the conductivity.", "The grains' walls are taken to scatter every phonon. The conductivity in grains includes 0.19 W/(m K) of tunnelling, which was calculated again with the walls' scattering added to the modes' widths. The values by axis within one grain include tunnelling.", "Tunnelling isn't calculated again for the mean values without four-phonon scattering and with one isotope of each element, but is held at 0.19 W/(m K).", "By the fitted force constants, the lowest optical mode at Γ is 63 cm⁻¹, with 96% of its kinetic energy on Ba (57% on Ba1 and 39% on Ba2); and the lowest mode of the waves that double the cell, at q = (1/2, 1/2, 0), is 42 cm⁻¹, with 93% of its kinetic energy on Ba (68% on Ba2 and 25% on Ba1). A mode can be low because its atoms are heavy, so these shares needn't show which atom is held most loosely.", "A separate calculation of its harmonic spectrum, by frozen waves, found no imaginary mode at its own wavevectors."]}, "run_times": {"this_property": ["Drawing of randomly displaced supercells: 7 s on 4 vCPUs (AMD EPYC).", "r²SCAN single point, 74 runs: from 7 s (160 atoms, 2 k-points) to 64 s (200 atoms, 12 k-points) on 16 vCPUs, summing to 22 min.", "r²SCAN DFPT permittivity and Born charges with their ground state (40 atoms, 24 k-points, further k-points of its own for the field's response): 18 s on 16 vCPUs (AMD EPYC).", "phono3py and FourPhonon, phonon Boltzmann transport with three-phonon scattering and randomly sampled four-phonon processes, after a fit of force constants to given forces (40 atoms, 150 three-phonon q-points): 18 min on 16 vCPUs (AMD EPYC).", "Together these used 11 vCPU-hours."]}}